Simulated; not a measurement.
{"formula": "KCu3Te2", "space_group": "C2/m", "property": "orbital make-up of the electronic states", "method": {"name": "r²SCAN, with Löwdin's projections of the states", "program": "our DFT code", "known_error": "In our tests on 61 crystals, our DFT code and VASP agreed within 0.05 eV on a centre and 1 point on a share nine times in ten, but another choice of orbitals often changes a share by 10 to 60% of itself, and typically moves a centre by 0.1 eV, or by 0.3 for an early metal's d and 0.7 for a metal's p."}, "notes": ["Our DFT code projects the states on free atoms' orbitals, made orthogonal by Löwdin's method, and our own script averages over energy, so counts and shares are approximate.", "A shell's centre is the mean energy of the middle 80% of its filled states, over all its element's atoms, and its marks are the means around their 10% and 90% points. Its count includes its share of the bonds, so a formally empty shell has one too.", "Energies are from the valence-band top, and states are counted down to −12 eV, or −17 for K 3p, Te 5s and Te 5p. A shell may have gaps between its marks, so its centre is a mean and needn't be a level. Weight in a distant band can pull a mark far out, and the centre too.", "The shares of the highest filled and the lowest empty state are means over any states that are degenerate with them. Those within 0.3 eV can differ, since a flatter band nearby can outweigh that state.", "These states are calculated without spin–orbit coupling, which would split Te 5p.", "The remaining notes are on the crystal's structure and ground state.", "r²SCAN puts Cu's and Ag's filled d levels too high, so such a compound's gap is typically 0.6 to 1.1 eV too narrow, and can close."], "caution": "Some of these results are doubtful; see the notes after them.", "values": {"filled_shells": {"K 3p": {"electrons_per_atom": 6.0, "centre_eV": -15.29, "lower_mark_eV": -15.4, "upper_mark_eV": -15.2}, "Cu 3d": {"electrons_per_atom": 9.8, "centre_eV": -2.82, "lower_mark_eV": -4.2, "upper_mark_eV": -1.7}, "Te 5s": {"electrons_per_atom": 1.8, "centre_eV": -12.04, "lower_mark_eV": -12.6, "upper_mark_eV": -8.3}, "Te 5p": {"electrons_per_atom": 4.9, "centre_eV": -3.54, "lower_mark_eV": -5.8, "upper_mark_eV": -1.0}}, "shares_within_0.3_eV_of_the_valence_band_top_percent": {"Te 5p": 65, "Cu 3d": 31, "the rest": 3}, "shares_within_0.3_eV_of_the_conduction_band_bottom_percent": {"Te 5s": 8, "Te 5p": 8, "Cu 3d": 4, "the rest": 81}, "shares_of_the_highest_filled_state_percent": {"Te 5p": 71, "Cu 3d": 27, "the rest": 1}, "shares_of_the_lowest_empty_state_percent": {"Te 5s": 31, "Te 5p": 9, "Cu 3d": 4, "the rest": 55}}, "structure": {"cell": {"a": 16.455, "b": 4.233, "c": 8.694, "beta": 111.02}, "sites": [["K", "4i", 0.1312, 0, 0.0438], ["Cu", "4i", 0.0863, 0, 0.4147], ["Cu", "4i", 0.3004, 0, 0.5227], ["Cu", "4i", 0.4173, 0, 0.4094], ["Te", "4i", 0.2034, 0, 0.6993], ["Te", "4i", 0.4782, 0, 0.7513]], "relaxed_in": "r²SCAN", "starting_structure": "a measured one from the Crystallography Open Database"}, "ground_state": {"method": "r²SCAN", "program": "our DFT code", "energy_above_hull_meV_per_atom": 20, "magnetic_order": "none"}, "notes_on_the_results": {"notes": ["The highest energy at which K 3p holds most of the states is −15.24 eV, and the next band begins 2.20 eV above that.", "The rest of the states lies in shells that aren't named, such as most elements' outer s, or in no orbital, as between the atoms. At the conduction-band bottom it is so large that the named shells are a poor description. Most metals' empty p shells aren't projected on, so their neighbours' counts and shares take in part of that weight."]}, "run_times": {"this_property": ["Our DFT code, r²SCAN single point with density of states (12 atoms, 196 k-points, 1,372-point k-mesh for the density of states): 61 s on 16 vCPUs (AMD EPYC)."]}}